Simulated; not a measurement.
{"formula": "K2AuTlO", "space_group": "P2_1/m", "property": "refractive index and optical absorption", "method": {"name": "r²SCAN+rVV10 by independent particles, moved to HSE06's gap, without excitons, local fields, phonons or spin–orbit coupling", "program": "dft", "known_error": "In our tests on 54 crystals with direct gaps over 1.2 eV, it missed the refractive index measured below the gap by 3% on average, while Abbe numbers were about a quarter too high, and absorption near the edge was often only half the measured."}, "notes": ["If p, d or f levels of Au and Tl form a band edge, spin–orbit coupling mixes them, which can brighten a weak or forbidden transition, though not one that parity forbids, and can shrink the spread between polarisations.", "The remaining notes are on the crystal's structure and ground state.", "Without spin–orbit coupling, a narrow gap in r²SCAN+rVV10 of a compound of Sb, Te, Hg or Tl can be too wide as well as too narrow."], "values": {"refractive_index_at_long_wavelengths": 3.04, "electronic_permittivity": 9.46, "refractive_index_at_589_nm": 2.33, "refractive_index_at_589_nm_by_polarisation": {"along b": 1.52, "along c": 2.63, "perpendicular to the bc plane": 2.77}, "birefringence_at_long_wavelengths": 1.069, "birefringence_at_589_nm": 1.251, "abbe_number": null, "onset_of_direct_absorption_at_1_per_μm_eV": 1.01, "onset_above_band_gap_eV": 0.65, "onset_of_direct_absorption_at_10_per_μm_eV": 1.33, "direct_absorption_at_589_nm_per_μm": 35, "efficiency_of_an_ideal_solar_cell_0.5_μm_thick_by_direct_absorption_percent": 5.3}, "structure": {"cell": {"a": 8.119, "b": 4.126, "c": 8.432, "beta": 102.51}, "sites": [["K", "2e", 0.1311, 0.25, 0.4208], ["K", "2e", 0.2145, 0.25, 0.8648], ["Au", "2e", 0.6785, 0.25, 0.813], ["Tl", "2e", 0.5439, 0.25, 0.3619], ["O", "2e", 0.8073, 0.25, 0.3486]], "relaxed_in": "r²SCAN+rVV10", "starting_structure": "a calculated one from the Alexandria database"}, "ground_state": {"method": "r²SCAN+rVV10", "program": "dft", "energy_above_hull_meV_per_atom": 112, "magnetic_order": "none"}, "notes_on_the_results": {"notes": ["Every transition is moved up by 0.17 eV, which makes the least direct gap 1.01 eV, as in HSE06. The band gap in HSE06 is 0.37 eV, and without phonons nothing is absorbed between the two.", "The transition across r²SCAN+rVV10's least direct gap, at Γ, is weak: its Kane energy 2|p|²/m is 0.97 eV, as a mean over polarisations. The first transition at that point whose mean Kane energy is 1 eV or more lies 2.07 eV higher.", "Some polarisation reaches 1 per μm at 1.01 eV, and at 1.25 eV all of them do, a spread of 0.24 eV. The first polarisation lies at 47° from a and the last along b, 90° apart.", "Up to 8 eV, the mean ε₂, smoothed by 0.1 eV, has peaks of 14 at 1.7 eV and 5.8 at 3.8 eV.", "Light of 589 nm lies above the direct gap, so the index there is the real part of a complex one, which we haven't tested and which can change fast with the wavelength. The mean index doesn't rise from 656 nm to 486, where it is 2.96 and 2.01, so it has no Abbe number.", "The mean indices, the absorption, its onsets and the efficiency are from n and k averaged over the three principal polarisations, whose permittivities are the eigenvalues of the complex tensor. The electronic permittivity is the mean of those eigenvalues in the static limit, and so needn't be the mean index squared. At 589 nm the three polarisations have indices of 1.52, 2.66 and 2.79, and coefficients 4πk/λ of 71, 5.1 and 30 per μm. The principal polarisations aren't all linear here, so their indices differ from those of linear ones, which give the birefringence. The onsets that are given for single polarisations are for linear ones, which needn't be these. Where the polarisations differ much, a real film or powder can be far from their mean, depending on its grains' size and orientation. Strong transitions at lower photon energies push at least one polarisation's ε₁ near or below zero there. Local fields and those transitions' lifetimes would move and weaken that resonance, so the values at this wavelength are only rough.", "Sunlight (AM1.5G) offers 67.4 mA/cm² above the band gap of 0.37 eV, of which a film 500 nm thick on a mirror, with no reflection at its front, absorbs 47.4 by direct transitions. With only the radiative loss of a perfect absorber with that gap, a film's efficiency would be 5.3%. With so indirect a gap a real film also absorbs with a phonon's help, as silicon does, and could be far more efficient.", "The onsets share the error of HSE06's gap. In our tests on 27 semiconductors to which it gave under 1 eV, HSE06 missed the measured gap by 0.2 eV on average."]}, "run_times": {"this_property": ["HSE06 single point with band energies (10 atoms, 72 k-points, bands at 7 k-points): 52 s on 16 vCPUs (Intel Xeon).", "r²SCAN+rVV10 single point with independent-particle optics (10 atoms, 140 k-points, 70-point k-mesh for the optics, 106 bands, k·p interpolation between the k-points): 23 s on 16 vCPUs (Intel Xeon).", "r²SCAN+rVV10 single point with independent-particle optics (10 atoms, 140 k-points, 1 k-point for the optics, 16 empty bands): 17 s on 16 vCPUs (Intel Xeon).", "Together these used 25 vCPU-minutes."]}}